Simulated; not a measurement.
{"series": "The ions of Zr(NH2)₂₋ₙ(NMe2)ₙ, in the gas", "what_changes": "the number of NH2 ligands that NMe2 replaces, n", "about": "These values are gathered from the members' own records, and the series may have further members that aren't given here. A pair of members is compared in the methods that have both. The methods disagree on it if two put it in opposite orders, each by more than any stated margin, and it's otherwise too close to tell if one is within that margin. Signs are counted likewise. A percentage is null where the mean size is within the margin. Agreement between methods doesn't show that they're right.", "quantities": [{"quantity": "the vertical ionisation energy, in eV", "methods_and_checks": ["Single points in PySCF, in a triple-zeta basis with diffuse functions (quadruple zeta for CCSD(T)), on ωB97X-D3(BJ) structures, with a shared spin–orbit shift and, unless the value is vertical, zero-point energy. A member may never have been made. The check that follows covers only the members that are marked as within it. On 24 measured vertical ionisation energies of transition metals' compounds (d⁰ and d¹⁰ halides and oxides, metallocenes and two carbonyls), ωB97M-V is off by a mean of 0.22 eV (2.3%), which passes the limit of 5% that was set beforehand, as do its trends."], "members": [{"member": "Zr(NH2)2", "note": "The methods disagree on the spin of Zr(NH2)2: the triplet is lower in PBE0-D3(BJ) and r²SCAN-D4, by up to 0.05 eV. The relaxed Zr(NH2)2 is taken as the singlet in every method. The lowest state of Zr(NH2)2⁺ at the neutral's structure differs from the neutral's by more than one electron's orbital, so a spectrum's first strong band may be another's. Its own record has more doubts.", "ωB97M-V": 6.07, "PBE0-D3(BJ)": 6.08, "r²SCAN-D4": 6.1, "B2GP-PLYP-D3(BJ)": 6.09, "CCSD(T)": 6.26}, {"member": "Zr(NH2)(NMe2)", "note": "The methods disagree on the spin of Zr(NH2)(NMe2): the triplet is lower in PBE0-D3(BJ) and r²SCAN-D4, by up to 0.04 eV. The relaxed Zr(NH2)(NMe2) is taken as the singlet in every method. The lowest state of Zr(NH2)(NMe2)⁺ at the neutral's structure differs from the neutral's by more than one electron's orbital, so a spectrum's first strong band may be another's. Its own record has more doubts.", "ωB97M-V": 5.83, "PBE0-D3(BJ)": 5.83, "r²SCAN-D4": 5.8, "B2GP-PLYP-D3(BJ)": 5.83, "CCSD(T)": 6.01}, {"member": "Zr(NMe2)2", "note": "The methods disagree on the spin of Zr(NMe2)2: the triplet is lower in r²SCAN-D4, by up to 0.03 eV. The relaxed Zr(NMe2)2 is taken as the singlet in every method. In ωB97M-V, Zr(NMe2)2 is a mixture of spins (⟨S²⟩ is 0.52, against 0.00 for a pure singlet), and no energy is corrected for that.", "ωB97M-V": 5.64, "PBE0-D3(BJ)": 5.56, "r²SCAN-D4": 5.54, "B2GP-PLYP-D3(BJ)": 5.6, "CCSD(T)": 5.65}], "agreement": {"margin": 0.05, "all methods": {"on_each_member's_sign": {"agree": 3, "disagree": 0}, "on_each_pair's_order": {"agree": 3, "disagree": 0}}, "PBE0-D3(BJ) against ωB97M-V": {"on_each_member's_sign": {"agree": 3, "disagree": 0}, "on_each_pair's_order": {"agree": 3, "disagree": 0}, "mean_difference": -0.0233, "mean_absolute_difference_as_percent_of_the_mean_size": 0.5, "mean_absolute_difference_in_changes_between_members_as_percent_of_their_mean_size": 20.9}, "r²SCAN-D4 against ωB97M-V": {"on_each_member's_sign": {"agree": 3, "disagree": 0}, "on_each_pair's_order": {"agree": 3, "disagree": 0}, "mean_difference": -0.0333, "mean_absolute_difference_as_percent_of_the_mean_size": 0.9, "mean_absolute_difference_in_changes_between_members_as_percent_of_their_mean_size": 30.2}, "B2GP-PLYP-D3(BJ) against ωB97M-V": {"on_each_member's_sign": {"agree": 3, "disagree": 0}, "on_each_pair's_order": {"agree": 3, "disagree": 0}, "mean_difference": -0.00667, "mean_absolute_difference_as_percent_of_the_mean_size": 0.3, "mean_absolute_difference_in_changes_between_members_as_percent_of_their_mean_size": 14.0}, "CCSD(T) against ωB97M-V": {"on_each_member's_sign": {"agree": 3, "disagree": 0}, "on_each_pair's_order": {"agree": 3, "disagree": 0}, "mean_difference": 0.127, "mean_absolute_difference_as_percent_of_the_mean_size": 2.2, "mean_absolute_difference_in_changes_between_members_as_percent_of_their_mean_size": 41.9}}}, {"quantity": "the adiabatic ionisation energy, in eV", "methods_and_checks": ["Single points in PySCF, in a triple-zeta basis with diffuse functions (quadruple zeta for CCSD(T)), on ωB97X-D3(BJ) structures, with a shared spin–orbit shift and, unless the value is vertical, zero-point energy. A member may never have been made. Each ion has the lowest form that any start reached. Other isomers weren't searched for, and may lie lower. The check that follows covers only the members that are marked as within it. On 23 measured adiabatic ionisation energies of transition metals' compounds (small oxides, carbonyls, Cp compounds and three monofluorides), ωB97M-V is off by a mean of 0.22 eV (2.9%), which passes the limit of 5% that was set beforehand, as do its trends."], "members": [{"member": "Zr(NH2)2", "note": "The methods disagree on the spin of Zr(NH2)2: the triplet is lower in PBE0-D3(BJ) and r²SCAN-D4, by up to 0.05 eV. The relaxed Zr(NH2)2 is taken as the singlet in every method. In ωB97M-V, Zr(NH2)2 is a mixture of spins (⟨S²⟩ is 0.58, against 0.00 for a pure singlet), and no energy is corrected for that.", "ωB97M-V": 5.98, "PBE0-D3(BJ)": 5.92, "r²SCAN-D4": 5.92, "B2GP-PLYP-D3(BJ)": 5.92, "CCSD(T)": 6.04}, {"member": "Zr(NH2)(NMe2)", "note": "The methods disagree on the spin of Zr(NH2)(NMe2): the triplet is lower in PBE0-D3(BJ) and r²SCAN-D4, by up to 0.04 eV. The relaxed Zr(NH2)(NMe2) is taken as the singlet in every method. In ωB97M-V, Zr(NH2)(NMe2) is a mixture of spins (⟨S²⟩ is 0.56, against 0.00 for a pure singlet), and no energy is corrected for that.", "ωB97M-V": 5.67, "PBE0-D3(BJ)": 5.6, "r²SCAN-D4": 5.6, "B2GP-PLYP-D3(BJ)": 5.56, "CCSD(T)": 5.7}, {"member": "Zr(NMe2)2", "note": "The methods disagree on the spin of Zr(NMe2)2: the triplet is lower in r²SCAN-D4, by up to 0.03 eV. The relaxed Zr(NMe2)2 is taken as the singlet in every method. In ωB97M-V, Zr(NMe2)2 is a mixture of spins (⟨S²⟩ is 0.52, against 0.00 for a pure singlet), and no energy is corrected for that.", "ωB97M-V": 5.49, "PBE0-D3(BJ)": 5.41, "r²SCAN-D4": 5.42, "B2GP-PLYP-D3(BJ)": 5.33, "CCSD(T)": 5.48}], "agreement": {"margin": 0.05, "all methods": {"on_each_member's_sign": {"agree": 3, "disagree": 0}, "on_each_pair's_order": {"agree": 3, "disagree": 0}}, "PBE0-D3(BJ) against ωB97M-V": {"on_each_member's_sign": {"agree": 3, "disagree": 0}, "on_each_pair's_order": {"agree": 3, "disagree": 0}, "mean_difference": -0.07, "mean_absolute_difference_as_percent_of_the_mean_size": 1.2, "mean_absolute_difference_in_changes_between_members_as_percent_of_their_mean_size": 4.1}, "r²SCAN-D4 against ωB97M-V": {"on_each_member's_sign": {"agree": 3, "disagree": 0}, "on_each_pair's_order": {"agree": 3, "disagree": 0}, "mean_difference": -0.0667, "mean_absolute_difference_as_percent_of_the_mean_size": 1.2, "mean_absolute_difference_in_changes_between_members_as_percent_of_their_mean_size": 2.0}, "B2GP-PLYP-D3(BJ) against ωB97M-V": {"on_each_member's_sign": {"agree": 3, "disagree": 0}, "on_each_pair's_order": {"agree": 3, "disagree": 0}, "mean_difference": -0.11, "mean_absolute_difference_as_percent_of_the_mean_size": 1.9, "mean_absolute_difference_in_changes_between_members_as_percent_of_their_mean_size": 20.4}, "CCSD(T) against ωB97M-V": {"on_each_member's_sign": {"agree": 3, "disagree": 0}, "on_each_pair's_order": {"agree": 3, "disagree": 0}, "mean_difference": 0.0267, "mean_absolute_difference_as_percent_of_the_mean_size": 0.6, "mean_absolute_difference_in_changes_between_members_as_percent_of_their_mean_size": 14.3}}}, {"quantity": "the adiabatic electron affinity, in eV", "methods_and_checks": ["Single points in PySCF, in a triple-zeta basis with diffuse functions (quadruple zeta for CCSD(T)), on ωB97X-D3(BJ) structures, with a shared spin–orbit shift and, unless the value is vertical, zero-point energy. A member may never have been made. Each ion has the lowest form that any start reached. Other isomers weren't searched for, and may lie lower. The check that follows covers only the members that are marked as within it. On 36 measured adiabatic electron affinities of transition metals' compounds (mostly oxides and carbonyls, with only two halides), ωB97M-V is off by a mean of 0.20 eV (9.8%), which passes the limit of 12% that was set beforehand, as do its trends."], "members": [{"member": "Zr(NH2)2", "note": "The methods disagree on the spin of Zr(NH2)2: the triplet is lower in PBE0-D3(BJ) and r²SCAN-D4, by up to 0.05 eV. The relaxed Zr(NH2)2 is taken as the singlet in every method. In ωB97M-V, Zr(NH2)2 is a mixture of spins (⟨S²⟩ is 0.58, against 0.00 for a pure singlet), and no energy is corrected for that. Its own record has more doubts.", "ωB97M-V": 0.49, "PBE0-D3(BJ)": 0.45, "r²SCAN-D4": 0.4, "B2GP-PLYP-D3(BJ)": 0.51, "CCSD(T)": 0.62}, {"member": "Zr(NH2)(NMe2)", "note": "The methods disagree on the spin of Zr(NH2)(NMe2): the triplet is lower in PBE0-D3(BJ) and r²SCAN-D4, by up to 0.04 eV. The relaxed Zr(NH2)(NMe2) is taken as the singlet in every method. In ωB97M-V, Zr(NH2)(NMe2) is a mixture of spins (⟨S²⟩ is 0.56, against 0.00 for a pure singlet), and no energy is corrected for that. Its own record has more doubts.", "ωB97M-V": 0.45, "PBE0-D3(BJ)": 0.43, "r²SCAN-D4": 0.38, "B2GP-PLYP-D3(BJ)": 0.44, "CCSD(T)": 0.56}, {"member": "Zr(NMe2)2", "note": "The methods disagree on the spin of Zr(NMe2)2: the triplet is lower in r²SCAN-D4, by up to 0.03 eV. The relaxed Zr(NMe2)2 is taken as the singlet in every method. In ωB97M-V, Zr(NMe2)2 is a mixture of spins (⟨S²⟩ is 0.52, against 0.00 for a pure singlet), and no energy is corrected for that. Its own record has more doubts.", "ωB97M-V": 0.36, "PBE0-D3(BJ)": 0.32, "r²SCAN-D4": 0.31, "B2GP-PLYP-D3(BJ)": 0.32, "CCSD(T)": 0.45}], "agreement": {"margin": 0.05, "all methods": {"on_each_member's_sign": {"agree": 3, "disagree": 0}, "on_each_pair's_order": {"agree": 2, "disagree": 0, "too_close_to_tell": 1}}, "PBE0-D3(BJ) against ωB97M-V": {"on_each_member's_sign": {"agree": 3, "disagree": 0}, "on_each_pair's_order": {"agree": 2, "disagree": 0, "too_close_to_tell": 1}, "mean_difference": -0.0333, "mean_absolute_difference_as_percent_of_the_mean_size": 7.7, "mean_absolute_difference_in_changes_between_members_as_percent_of_their_mean_size": 15.4}, "r²SCAN-D4 against ωB97M-V": {"on_each_member's_sign": {"agree": 3, "disagree": 0}, "on_each_pair's_order": {"agree": 2, "disagree": 0, "too_close_to_tell": 1}, "mean_difference": -0.07, "mean_absolute_difference_as_percent_of_the_mean_size": 16.2, "mean_absolute_difference_in_changes_between_members_as_percent_of_their_mean_size": 30.8}, "B2GP-PLYP-D3(BJ) against ωB97M-V": {"on_each_member's_sign": {"agree": 3, "disagree": 0}, "on_each_pair's_order": {"agree": 2, "disagree": 0, "too_close_to_tell": 1}, "mean_difference": -0.01, "mean_absolute_difference_as_percent_of_the_mean_size": 5.4, "mean_absolute_difference_in_changes_between_members_as_percent_of_their_mean_size": 46.2}, "CCSD(T) against ωB97M-V": {"on_each_member's_sign": {"agree": 3, "disagree": 0}, "on_each_pair's_order": {"agree": 2, "disagree": 0, "too_close_to_tell": 1}, "mean_difference": 0.11, "mean_absolute_difference_as_percent_of_the_mean_size": 25.4, "mean_absolute_difference_in_changes_between_members_as_percent_of_their_mean_size": 30.8}}}, {"quantity": "the peak of the total cross section for ionisation by electrons, in Å²", "methods_and_checks": ["The binary-encounter-Bethe (BEB) model, on PySCF's Hartree–Fock orbitals with its threshold moved to DFT's ionisation energy, or on G₀W₀'s levels from ωB97X-D3(BJ). Both have core potentials beyond Ne. On 1 measured peak cross section of a transition metal's compound, BEB on Hartree–Fock's levels is off by 0.30 Å² (2.0%), but that is too few to judge."], "members": [{"member": "Zr(NH2)2", "note": "The methods disagree on the spin of Zr(NH2)2: the triplet is lower in PBE0-D3(BJ) and r²SCAN-D4, by up to 0.05 eV. The relaxed Zr(NH2)2 is taken as the singlet in every method. In ωB97M-V, Zr(NH2)2 is a mixture of spins (⟨S²⟩ is 0.58, against 0.00 for a pure singlet), and no energy is corrected for that.", "BEB on Hartree–Fock's levels": 11.2, "BEB on G₀W₀'s levels": 12.6}, {"member": "Zr(NH2)(NMe2)", "note": "The methods disagree on the spin of Zr(NH2)(NMe2): the triplet is lower in PBE0-D3(BJ) and r²SCAN-D4, by up to 0.04 eV. The relaxed Zr(NH2)(NMe2) is taken as the singlet in every method. In ωB97M-V, Zr(NH2)(NMe2) is a mixture of spins (⟨S²⟩ is 0.56, against 0.00 for a pure singlet), and no energy is corrected for that.", "BEB on Hartree–Fock's levels": 15.9, "BEB on G₀W₀'s levels": 18.5}, {"member": "Zr(NMe2)2", "note": "The methods disagree on the spin of Zr(NMe2)2: the triplet is lower in r²SCAN-D4, by up to 0.03 eV. The relaxed Zr(NMe2)2 is taken as the singlet in every method. In ωB97M-V, Zr(NMe2)2 is a mixture of spins (⟨S²⟩ is 0.52, against 0.00 for a pure singlet), and no energy is corrected for that.", "BEB on Hartree–Fock's levels": 21.1, "BEB on G₀W₀'s levels": 24.6}], "agreement": {"BEB on G₀W₀'s levels against BEB on Hartree–Fock's levels": {"on_each_member's_sign": {"agree": 3, "disagree": 0}, "on_each_pair's_order": {"agree": 3, "disagree": 0}, "mean_difference": 2.5, "mean_absolute_difference_as_percent_of_the_mean_size": 15.6, "mean_absolute_difference_in_changes_between_members_as_percent_of_their_mean_size": 21.2}}}, {"quantity": "the mean static electronic polarisability, in Å³", "methods_and_checks": ["ωB97M-V without its VV10 term, in PySCF, with all electrons in x2c-TZVPPall and diffuse functions. The polarisability is the electronic part alone, from the dipole in small static fields. The check that follows covers only the members that are marked as within it. On 16 measured polarisabilities (of hydrides, halides, three metallocenes and OsO4), ωB97M-V is off by a mean of 0.31 Å³ (3.6%), which passes the limit of 6% that was set beforehand, as do its trends."], "members": [{"member": "Zr(NH2)2", "note": "The methods disagree on the spin of Zr(NH2)2: the triplet is lower in PBE0-D3(BJ) and r²SCAN-D4, by up to 0.05 eV. The relaxed Zr(NH2)2 is taken as the singlet in every method. In ωB97M-V, Zr(NH2)2 is a mixture of spins (⟨S²⟩ is 0.58, against 0.00 for a pure singlet), and no energy is corrected for that.", "ωB97M-V": 15.6}, {"member": "Zr(NH2)(NMe2)", "note": "The methods disagree on the spin of Zr(NH2)(NMe2): the triplet is lower in PBE0-D3(BJ) and r²SCAN-D4, by up to 0.04 eV. The relaxed Zr(NH2)(NMe2) is taken as the singlet in every method. In ωB97M-V, Zr(NH2)(NMe2) is a mixture of spins (⟨S²⟩ is 0.56, against 0.00 for a pure singlet), and no energy is corrected for that.", "ωB97M-V": 19.7}, {"member": "Zr(NMe2)2", "note": "The methods disagree on the spin of Zr(NMe2)2: the triplet is lower in r²SCAN-D4, by up to 0.03 eV. The relaxed Zr(NMe2)2 is taken as the singlet in every method. In ωB97M-V, Zr(NMe2)2 is a mixture of spins (⟨S²⟩ is 0.52, against 0.00 for a pure singlet), and no energy is corrected for that.", "ωB97M-V": 23.5}]}]}